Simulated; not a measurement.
{"material": "amorphous Y₀.₇P₀.₃O₁.₈ on SiGe", "family": "amorphous insulators on silicon, germanium and other cubic channels", "design": {"channel": "SiGe", "host": "Y", "guest": "P", "share": 0.3, "nitrogen": 0}, "what": "one periodic stack of amorphous Y₀.₇P₀.₃O₁.₈ and SiGe(001), with two interfaces", "formula": "Y28Ge44O88P12Si44", "method": "A stack is periodic, with two abrupt interfaces on SiGe(001), and has no native oxide, interlayer, hydrogen or fixed charge. The insulator has just enough extra anions to take the electrons of the faces' cut bonds. The channel is an unstrained, ordered cell of eight atoms, and not a random alloy. The insulator was melted and quenched between the faces by the learned potential PET-MAD, with every mass set to 25 u, under restraints that keep the channel whole, its back bonds free of anions, the anions apart and the film unpolarised. Then r²SCAN relaxed it for up to about eight steps at one k-point, with the channel's inner planes held, and lined up the two sides by the potentials at their atoms. The insulator's edges are medians over 6 cells of the glass alone, which PET-MAD quenched and r²SCAN relaxed. They are from PBE0 with 1/ε∞ of exact exchange, in one snapshot of PET-MAD's zero-point and 300 K vibrations. The channel's edges are HSE06's at r²SCAN's lattice, with the valence edge raised as spin–orbit coupling raises r²SCAN's. The code is our DFT code, but for the channel's lattice and spin–orbit shift and the glass's ε∞, which are VASP's.", "check_against_measurements": {"summary": "This method failed its check, against internal photoemission from one group on 12 channels and photoemission from seven groups on silicon. Between channels, a change in the insulator's conduction edge over the channel's valence edge was 0.68 eV off (root mean square), where 0.5 was allowed and predicting no change gives 0.70. A change of insulator was 0.69 eV off for electrons, against 0.64, and 0.87 for holes, against 0.92. Without silica, both were about twice as far off as predicting no change. Against internal photoemission, the conduction edges of insulators other than silica lay 0.5 eV too low on silicon, on average, and 0.5 eV too high on germanium. Barriers for holes were 0.7 eV too high on average, and Al₂O₃'s and HfO₂'s on silicon 0.9 to 2.3 eV too high. Nine of the alloy channels weren't compared, SiGe among them. The channel's gap, which the barrier for electrons subtracts, is unchecked, as are the density, the permittivity and the bonds.", "properties": {}}, "caveats": ["The potential feels no long-range field, and it sets where the ions near the interface end up, and so the interface's dipole. Melting eight pairs again in r²SCAN moved their mean barriers by up to 0.7 eV, and the standard errors leave that out.", "A stack has a gap if r²SCAN gives it over 0.3 eV at its one k-point. The others are averaged in, and the mean is unsound if they are the majority.", "By our own rule, a cell is partly crystallised if its cations' strongest Bragg peak is over half a perfect crystal's. Glassy ones have 0.15 to 0.4 of it, and some lie between.", "The hybrid's gaps of these glasses can miss those of real films by about 2 eV either way. Silica's is 9.9 eV against a measured 8.9 (Afanas'ev and Stesmans, 2000)."], "this_stack": {"electron_barrier_ev": 3.16, "hole_barrier_ev": 3.018, "r2scan_gap_at_one_k_point_ev": 0.979}, "mean_of_all_stacks": {"electron_barrier_ev": 2.742, "hole_barrier_ev": 3.435, "percent_with_a_gap": 100.0}, "partly_crystallised": false, "strongest_bragg_peak_of_the_cations": 0.405, "mean_atom_of_the_channel_faces": {"bonds_to_insulator_anions": 2.0, "bonds_to_insulator_cations": 0.0, "bonds_along_the_face": 0.0, "share_with_under_four_bonds": 0.0}, "largest_force_left_ev_angstrom": 0.081, "quench_ps": 14.1, "structure_from_learned_potential": {"lattice_angstrom": [[11.106, 0.0, 0.0], [0.0, 11.106, 0.0], [0.0, 0.0, 30.617]], "sites_fractional": [["Si", 0.9875, 0.9688, 0.4634], ["Ge", 0.2776, 0.2649, 0.4495], ["Si", 0.0078, 0.5089, 0.4522], ["Ge", 0.2086, 0.7152, 0.4596], ["Si", 0.5306, 0.0242, 0.4523], ["Ge", 0.7352, 0.2455, 0.4553], ["Si", 0.4842, 0.472, 0.4551], ["Ge", 0.7727, 0.7653, 0.4572], ["Si", 0.1245, 0.3768, 0.4088], ["Ge", 0.3898, 0.1234, 0.4048], ["Si", 0.1141, 0.868, 0.411], ["Ge", 0.3748, 0.6205, 0.4135], ["Si", 0.6187, 0.3741, 0.4066], ["Ge", 0.8911, 0.1231, 0.4158], ["Si", 0.6252, 0.8725, 0.4111], ["Ge", 0.8842, 0.6296, 0.4069], ["Si", 0.0042, 0.2481, 0.3651], ["Ge", 0.2451, 0.9974, 0.365], ["Si", 0.0034, 0.752, 0.3613], ["Ge", 0.2482, 0.5025, 0.3636], ["Si", 0.5051, 0.251, 0.36], ["Ge", 0.7521, 0.0034, 0.3663], ["Si", 0.5009, 0.7478, 0.3661], ["Ge", 0.7475, 0.5035, 0.364], ["Si", 0.1223, 0.125, 0.3174], ["Ge", 0.3778, 0.375, 0.3174], ["Si", 0.1223, 0.625, 0.3174], ["Ge", 0.3778, 0.875, 0.3174], ["Si", 0.6223, 0.125, 0.3174], ["Ge", 0.8778, 0.375, 0.3174], ["Si", 0.6223, 0.625, 0.3174], ["Ge", 0.8778, 0.875, 0.3174], ["Si", 0.0027, 0.0, 0.2721], ["Ge", 0.2472, 0.25, 0.2721], ["Si", 0.0027, 0.5, 0.2721], ["Ge", 0.2472, 0.75, 0.2721], ["Si", 0.5027, 0.0, 0.2721], ["Ge", 0.7472, 0.25, 0.2721], ["Si", 0.5027, 0.5, 0.2721], ["Ge", 0.7472, 0.75, 0.2721], ["Si", 0.1223, 0.375, 0.2267], ["Ge", 0.3778, 0.125, 0.2267], ["Si", 0.1223, 0.875, 0.2267], ["Ge", 0.3778, 0.625, 0.2267], ["Si", 0.6223, 0.375, 0.2267], ["Ge", 0.8778, 0.125, 0.2267], ["Si", 0.6223, 0.875, 0.2267], ["Ge", 0.8778, 0.625, 0.2267], ["Si", 0.0027, 0.25, 0.1814], ["Ge", 0.2472, 0.0, 0.1814], ["Si", 0.0027, 0.75, 0.1814], ["Ge", 0.2472, 0.5, 0.1814], ["Si", 0.5027, 0.25, 0.1814], ["Ge", 0.7472, 0.0, 0.1814], ["Si", 0.5027, 0.75, 0.1814], ["Ge", 0.7472, 0.5, 0.1814], ["Si", 0.1223, 0.125, 0.136], ["Ge", 0.3778, 0.375, 0.136], ["Si", 0.1223, 0.625, 0.136], ["Ge", 0.3778, 0.875, 0.136], ["Si", 0.6223, 0.125, 0.136], ["Ge", 0.8778, 0.375, 0.136], ["Si", 0.6223, 0.625, 0.136], ["Ge", 0.8778, 0.875, 0.136], ["Si", 0.0038, 0.0003, 0.0896], ["Ge", 0.2486, 0.2509, 0.092], ["Si", 0.0002, 0.5016, 0.0917], ["Ge", 0.2538, 0.7479, 0.0902], ["Si", 0.4976, 0.0043, 0.091], ["Ge", 0.7517, 0.2504, 0.0877], ["Si", 0.5053, 0.4981, 0.0881], ["Ge", 0.7446, 0.7534, 0.0925], ["Si", 0.1182, 0.3706, 0.0488], ["Ge", 0.3856, 0.1413, 0.0457], ["Si", 0.1349, 0.8808, 0.0467], ["Ge", 0.3821, 0.6249, 0.0413], ["Si", 0.6319, 0.3814, 0.0406], ["Ge", 0.8895, 0.1287, 0.0412], ["Si", 0.6166, 0.8747, 0.0483], ["Ge", 0.8805, 0.6357, 0.0491], ["Si", 0.0234, 0.248, 0.996], ["Ge", 0.2399, 0.0336, 0.0016], ["Si", 0.0293, 0.7359, 0.0079], ["Ge", 0.2196, 0.5114, 0.0017], ["Si", 0.5303, 0.2363, 0.9979], ["Ge", 0.7314, 0.012, 0.0035], ["Si", 0.5256, 0.7373, 0.9998], ["Ge", 0.7532, 0.5323, 0.9972], ["O", 0.9192, 0.1112, 0.6425], ["O", 0.6147, 0.7492, 0.6019], ["O", 0.6266, 0.1281, 0.9937], ["O", 0.8301, 0.5951, 0.6925], ["O", 0.4876, 0.9285, 0.6315], ["O", 0.7978, 0.5727, 0.7865], ["Y", 0.9755, 0.6352, 0.7348], ["O", 0.059, 0.2579, 0.7251], ["O", 0.0549, 0.9273, 0.8981], ["Y", 0.6521, 0.2218, 0.6998], ["P", 0.7966, 0.5688, 0.8368], ["O", 0.3821, 0.4081, 0.7858], ["P", 0.0783, 0.8056, 0.9214], ["O", 0.7405, 0.7032, 0.5092], ["O", 0.7366, 0.9105, 0.871], ["O", 0.3814, 0.3778, 0.4736], ["Y", 0.2781, 0.9759, 0.5138], ["O", 0.0688, 0.7219, 0.8027], ["O", 0.0698, 0.0056, 0.5043], ["O", 0.1648, 0.2422, 0.8037], ["P", 0.4858, 0.3131, 0.7899], ["O", 0.2001, 0.4499, 0.9453], ["O", 0.8974, 0.4908, 0.8544], ["P", 0.5356, 0.8608, 0.5905], ["O", 0.3124, 0.7383, 0.6872], ["O", 0.0901, 0.4495, 0.5614], ["O", 0.6747, 0.5383, 0.8591], ["O", 0.0944, 0.6125, 0.9892], ["O", 0.0256, 0.7021, 0.895], ["Y", 0.6128, 0.1451, 0.5482], ["O", 0.2284, 0.7744, 0.5124], ["O", 0.1508, 0.0364, 0.6504], ["O", 0.2465, 0.1901, 0.4983], ["O", 0.7022, 0.148, 0.6211], ["O", 0.0261, 0.1898, 0.8661], ["Y", 0.1768, 0.884, 0.6956], ["O", 0.3339, 0.0046, 0.7114], ["O", 0.1701, 0.6341, 0.6378], ["O", 0.4819, 0.2733, 0.9514], ["O", 0.3538, 0.5197, 0.6721], ["O", 0.9909, 0.394, 0.6341], ["Y", 0.4845, 0.1882, 0.8876], ["O", 0.6523, 0.7705, 0.7217], ["P", 0.2549, 0.6132, 0.6777], ["Y", 0.7954, 0.4961, 0.6315], ["O", 0.0568, 0.2383, 0.5797], ["O", 0.4818, 0.2171, 0.6714], ["O", 0.0628, 0.0379, 0.8072], ["P", 0.8093, 0.0609, 0.6179], ["O", 0.7061, 0.2966, 0.5093], ["Y", 0.6735, 0.7102, 0.9096], ["O", 0.6201, 0.9448, 0.5645], ["Y", 0.0559, 0.0231, 0.5816], ["O", 0.9725, 0.3353, 0.9593], ["Y", 0.0902, 0.225, 0.6576], ["Y", 0.6597, 0.5542, 0.7293], ["O", 0.701, 0.1361, 0.8938], ["P", 0.0517, 0.173, 0.8177], ["Y", 0.9407, 0.8642, 0.8338], ["Y", 0.4944, 0.6084, 0.5579], ["O", 0.1235, 0.1461, 0.9782], ["O", 0.4306, 0.8111, 0.5634], ["P", 0.9533, 0.3129, 0.7497], ["O", 0.4913, 0.7891, 0.9531], ["P", 0.263, 0.4187, 0.9001], ["O", 0.4641, 0.0047, 0.4979], ["Y", 0.8062, 0.8879, 0.7101], ["O", 0.2748, 0.6285, 0.8048], ["Y", 0.8092, 0.8119, 0.5695], ["Y", 0.9913, 0.4984, 0.9165], ["Y", 0.1914, 0.4458, 0.7883], ["Y", 0.4758, 0.5568, 0.836], ["Y", 0.3296, 0.0181, 0.7877], ["O", 0.8216, 0.8692, 0.7816], ["O", 0.2638, 0.2749, 0.6313], ["O", 0.3349, 0.0551, 0.8633], ["O", 0.9981, 0.4372, 0.7656], ["O", 0.641, 0.4237, 0.6719], ["O", 0.3752, 0.4932, 0.8959], ["O", 0.5535, 0.6301, 0.7811], ["O", 0.098, 0.6025, 0.4791], ["O", 0.7877, 0.931, 0.6353], ["O", 0.5435, 0.99, 0.9035], ["O", 0.4892, 0.9166, 0.7807], ["P", 0.6823, 0.0046, 0.9027], ["O", 0.8438, 0.0429, 0.5691], ["O", 0.8825, 0.6242, 0.581], ["O", 0.9087, 0.4462, 0.4817], ["O", 0.0084, 0.8359, 0.5792], ["O", 0.8355, 0.3139, 0.7259], ["O", 0.2985, 0.0089, 0.9494], ["O", 0.2315, 0.8365, 0.7662], ["O", 0.8766, 0.8805, 0.4797], ["O", 0.6347, 0.6444, 0.9848], ["O", 0.1635, 0.4519, 0.8668], ["O", 0.253, 0.05, 0.5738], ["Y", 0.2763, 0.3034, 0.5592], ["O", 0.2072, 0.7884, 0.9355], ["Y", 0.634, 0.8028, 0.7998], ["O", 0.5258, 0.3321, 0.8381], ["Y", 0.7578, 0.4928, 0.5247], ["O", 0.4585, 0.2213, 0.5778], ["O", 0.8683, 0.3731, 0.5702], ["O", 0.6393, 0.4985, 0.5839], ["O", 0.5865, 0.3477, 0.7581], ["O", 0.6406, 0.1123, 0.4682], ["Y", 0.1775, 0.1066, 0.9024], ["P", 0.2073, 0.7504, 0.8047], ["P", 0.9996, 0.3657, 0.5841], ["O", 0.2458, 0.8218, 0.845], ["O", 0.8134, 0.5566, 0.9442], ["O", 0.442, 0.1851, 0.784], ["O", 0.9972, 0.8145, 0.7093], ["O", 0.9378, 0.2294, 0.7923], ["O", 0.5245, 0.7376, 0.8661], ["O", 0.6649, 0.0284, 0.7124], ["Y", 0.0828, 0.6583, 0.5725], ["O", 0.81, 0.7037, 0.8522], ["O", 0.5592, 0.533, 0.4943], ["Y", 0.5092, 0.9046, 0.7078], ["O", 0.2869, 0.2825, 0.8982], ["Y", 0.4647, 0.3837, 0.6342], ["Y", 0.3557, 0.0975, 0.6373], ["Y", 0.3784, 0.8666, 0.8998], ["O", 0.9914, 0.8129, 0.9638], ["O", 0.171, 0.5744, 0.7178], ["O", 0.737, 0.9526, 0.9475], ["O", 0.3722, 0.4725, 0.5752]]}, "structure_after_r2scan": {"lattice_angstrom": [[11.106, 0.0, 0.0], [0.0, 11.106, 0.0], [0.0, 0.0, 30.617]], "sites_fractional": [["Si", 0.9846, 0.9684, 0.4613], ["Ge", 0.2777, 0.2592, 0.4479], ["Si", 0.001, 0.5047, 0.4499], ["Ge", 0.2029, 0.7133, 0.4574], ["Si", 0.5206, 0.0122, 0.4472], ["Ge", 0.7152, 0.2344, 0.4546], ["Si", 0.4782, 0.4722, 0.454], ["Ge", 0.7718, 0.7656, 0.4531], ["Si", 0.1221, 0.3703, 0.4092], ["Ge", 0.3886, 0.1239, 0.4019], ["Si", 0.1117, 0.8676, 0.4099], ["Ge", 0.3718, 0.6216, 0.4129], ["Si", 0.6142, 0.3726, 0.4063], ["Ge", 0.8826, 0.1236, 0.417], ["Si", 0.6284, 0.8717, 0.4073], ["Ge", 0.882, 0.6276, 0.4047], ["Si", 0.0001, 0.246, 0.365], ["Ge", 0.244, 0.9958, 0.364], ["Si", 0.0019, 0.7509, 0.3602], ["Ge", 0.2454, 0.4992, 0.3637], ["Si", 0.5041, 0.2517, 0.3586], ["Ge", 0.7532, 0.0036, 0.3647], ["Si", 0.4993, 0.7472, 0.3648], ["Ge", 0.7453, 0.5002, 0.3631], ["Si", 0.1223, 0.125, 0.3174], ["Ge", 0.3778, 0.375, 0.3174], ["Si", 0.1223, 0.625, 0.3174], ["Ge", 0.3778, 0.875, 0.3174], ["Si", 0.6223, 0.125, 0.3174], ["Ge", 0.8778, 0.375, 0.3174], ["Si", 0.6223, 0.625, 0.3174], ["Ge", 0.8778, 0.875, 0.3174], ["Si", 0.0027, 0.0, 0.2721], ["Ge", 0.2472, 0.25, 0.2721], ["Si", 0.0027, 0.5, 0.2721], ["Ge", 0.2472, 0.75, 0.2721], ["Si", 0.5027, 0.0, 0.2721], ["Ge", 0.7472, 0.25, 0.2721], ["Si", 0.5027, 0.5, 0.2721], ["Ge", 0.7472, 0.75, 0.2721], ["Si", 0.1223, 0.375, 0.2267], ["Ge", 0.3778, 0.125, 0.2267], ["Si", 0.1223, 0.875, 0.2267], ["Ge", 0.3778, 0.625, 0.2267], ["Si", 0.6223, 0.375, 0.2267], ["Ge", 0.8778, 0.125, 0.2267], ["Si", 0.6223, 0.875, 0.2267], ["Ge", 0.8778, 0.625, 0.2267], ["Si", 0.0027, 0.25, 0.1814], ["Ge", 0.2472, 0.0, 0.1814], ["Si", 0.0027, 0.75, 0.1814], ["Ge", 0.2472, 0.5, 0.1814], ["Si", 0.5027, 0.25, 0.1814], ["Ge", 0.7472, 0.0, 0.1814], ["Si", 0.5027, 0.75, 0.1814], ["Ge", 0.7472, 0.5, 0.1814], ["Si", 0.1223, 0.125, 0.136], ["Ge", 0.3778, 0.375, 0.136], ["Si", 0.1223, 0.625, 0.136], ["Ge", 0.3778, 0.875, 0.136], ["Si", 0.6223, 0.125, 0.136], ["Ge", 0.8778, 0.375, 0.136], ["Si", 0.6223, 0.625, 0.136], ["Ge", 0.8778, 0.875, 0.136], ["Si", 0.0024, 0.9993, 0.0898], ["Ge", 0.2499, 0.2491, 0.0923], ["Si", 0.9993, 0.5012, 0.092], ["Ge", 0.2531, 0.7476, 0.0905], ["Si", 0.4971, 0.0042, 0.0906], ["Ge", 0.7499, 0.2496, 0.0876], ["Si", 0.5041, 0.4979, 0.0882], ["Ge", 0.7439, 0.7533, 0.0923], ["Si", 0.1148, 0.3656, 0.0501], ["Ge", 0.3838, 0.1389, 0.0442], ["Si", 0.1311, 0.8767, 0.0466], ["Ge", 0.3794, 0.6234, 0.0413], ["Si", 0.6269, 0.3776, 0.0399], ["Ge", 0.8849, 0.1237, 0.0407], ["Si", 0.6133, 0.8723, 0.0475], ["Ge", 0.8787, 0.6337, 0.0484], ["Si", 0.023, 0.2405, 0.9972], ["Ge", 0.2383, 0.0257, 0.0021], ["Si", 0.0286, 0.7305, 0.0068], ["Ge", 0.2171, 0.5056, 0.0052], ["Si", 0.5277, 0.2333, 0.9953], ["Ge", 0.7263, 0.0084, 0.0027], ["Si", 0.5217, 0.7342, 0.9993], ["Ge", 0.7469, 0.5291, 0.9985], ["O", 0.9158, 0.1023, 0.6399], ["O", 0.6039, 0.7547, 0.5957], ["O", 0.6257, 0.1266, 0.9912], ["O", 0.8248, 0.5926, 0.6912], ["O", 0.4812, 0.9307, 0.629], ["O", 0.7951, 0.561, 0.7874], ["Y", 0.9798, 0.6325, 0.7296], ["O", 0.0118, 0.2281, 0.7222], ["O", 0.0519, 0.9098, 0.8942], ["Y", 0.6401, 0.2082, 0.6989], ["P", 0.7944, 0.5582, 0.8374], ["O", 0.3616, 0.3844, 0.7898], ["P", 0.0755, 0.7906, 0.919], ["O", 0.7354, 0.7026, 0.5044], ["O", 0.7296, 0.8983, 0.8707], ["O", 0.3755, 0.3772, 0.4708], ["Y", 0.2728, 0.9623, 0.5155], ["O", 0.0564, 0.7173, 0.8005], ["O", 0.0664, 0.0036, 0.5027], ["O", 0.1473, 0.2188, 0.8031], ["P", 0.4719, 0.2968, 0.7929], ["O", 0.2078, 0.4287, 0.9516], ["O", 0.8959, 0.4801, 0.8549], ["P", 0.5224, 0.866, 0.5868], ["O", 0.3154, 0.7582, 0.6747], ["O", 0.0766, 0.4504, 0.5592], ["O", 0.6722, 0.5284, 0.8597], ["O", 0.094, 0.6055, 0.9889], ["O", 0.0245, 0.683, 0.8948], ["Y", 0.6192, 0.1549, 0.5519], ["O", 0.2139, 0.7647, 0.512], ["O", 0.1437, 0.0353, 0.6491], ["O", 0.2532, 0.1802, 0.4964], ["O", 0.6977, 0.1443, 0.6236], ["O", 0.0131, 0.1664, 0.8662], ["Y", 0.1634, 0.8816, 0.6936], ["O", 0.3223, 0.9991, 0.7126], ["O", 0.193, 0.6509, 0.6187], ["O", 0.4805, 0.265, 0.948], ["O", 0.3561, 0.5384, 0.6628], ["O", 0.9832, 0.3946, 0.6333], ["Y", 0.4763, 0.1731, 0.8846], ["O", 0.6344, 0.753, 0.72], ["P", 0.2576, 0.6335, 0.6631], ["Y", 0.7849, 0.4969, 0.6293], ["O", 0.0486, 0.239, 0.5791], ["O", 0.4719, 0.2136, 0.6713], ["O", 0.0256, 0.0254, 0.8024], ["P", 0.8025, 0.0553, 0.6173], ["O", 0.7005, 0.2957, 0.5075], ["Y", 0.6663, 0.7017, 0.9087], ["O", 0.5996, 0.9534, 0.5592], ["Y", 0.0471, 0.0234, 0.58], ["O", 0.972, 0.3233, 0.9591], ["Y", 0.0819, 0.2234, 0.6569], ["Y", 0.6625, 0.5305, 0.7298], ["O", 0.6915, 0.125, 0.89], ["P", 0.0298, 0.1564, 0.8173], ["Y", 0.9237, 0.8556, 0.8311], ["Y", 0.4776, 0.6051, 0.5578], ["O", 0.1218, 0.1383, 0.979], ["O", 0.4132, 0.8169, 0.5617], ["P", 0.9339, 0.3074, 0.7507], ["O", 0.4869, 0.7788, 0.9516], ["P", 0.2585, 0.4029, 0.905], ["O", 0.4345, 0.9468, 0.4807], ["Y", 0.7882, 0.8705, 0.7075], ["O", 0.2535, 0.6092, 0.8013], ["Y", 0.7995, 0.8098, 0.5647], ["Y", 0.9812, 0.4889, 0.9192], ["Y", 0.1733, 0.4216, 0.8023], ["Y", 0.4733, 0.5401, 0.8366], ["Y", 0.322, 0.9959, 0.788], ["O", 0.8041, 0.8519, 0.779], ["O", 0.2569, 0.2734, 0.6319], ["O", 0.3224, 0.0365, 0.8642], ["O", 0.0068, 0.4246, 0.7608], ["O", 0.6365, 0.4137, 0.6704], ["O", 0.3643, 0.4819, 0.8953], ["O", 0.5466, 0.6035, 0.7797], ["O", 0.092, 0.5994, 0.476], ["O", 0.7792, 0.9247, 0.6324], ["O", 0.5371, 0.9778, 0.9027], ["O", 0.478, 0.897, 0.7784], ["P", 0.6755, 0.9947, 0.9015], ["O", 0.8291, 0.0458, 0.5674], ["O", 0.8661, 0.6231, 0.5762], ["O", 0.9, 0.4484, 0.4802], ["O", 0.9968, 0.8363, 0.5739], ["O", 0.8094, 0.3302, 0.7334], ["O", 0.2923, 0.9966, 0.9496], ["O", 0.2241, 0.8163, 0.7615], ["O", 0.874, 0.8792, 0.4771], ["O", 0.633, 0.6433, 0.9852], ["O", 0.1496, 0.4344, 0.8746], ["O", 0.2451, 0.0591, 0.5729], ["Y", 0.2709, 0.2891, 0.5585], ["O", 0.2051, 0.7753, 0.9326], ["Y", 0.6218, 0.7817, 0.7962], ["O", 0.5237, 0.329, 0.8387], ["Y", 0.7495, 0.4965, 0.5234], ["O", 0.4559, 0.2168, 0.5788], ["O", 0.8578, 0.371, 0.5698], ["O", 0.6272, 0.4991, 0.5831], ["O", 0.5614, 0.3246, 0.7567], ["O", 0.6133, 0.1069, 0.4722], ["Y", 0.1688, 0.0925, 0.9033], ["P", 0.1962, 0.7362, 0.8014], ["P", 0.9902, 0.3665, 0.5831], ["O", 0.2446, 0.809, 0.8399], ["O", 0.8045, 0.5466, 0.9448], ["O", 0.434, 0.1654, 0.7958], ["O", 0.9829, 0.8146, 0.7072], ["O", 0.9216, 0.2338, 0.7959], ["O", 0.5172, 0.7235, 0.8643], ["O", 0.6493, 0.0128, 0.7092], ["Y", 0.076, 0.6607, 0.5613], ["O", 0.8072, 0.6927, 0.8528], ["O", 0.5489, 0.5329, 0.4944], ["Y", 0.4909, 0.8856, 0.7047], ["O", 0.2812, 0.2678, 0.8984], ["Y", 0.4564, 0.3804, 0.6328], ["Y", 0.3469, 0.0937, 0.6377], ["Y", 0.3714, 0.8537, 0.8984], ["O", 0.9908, 0.8026, 0.9617], ["O", 0.158, 0.6088, 0.698], ["O", 0.733, 0.9488, 0.9464], ["O", 0.3663, 0.4587, 0.5717]]}, "definitions": "The barrier for holes is the channel's valence edge less the insulator's, and that for electrons is the insulator's conduction edge less the channel's. By our own rule, the glass's valence edge passes over one filled level for every 20 anions, which in oxides usually puts it 0.2 to 0.7 eV under the highest, and with nitrogen can put it further. Its conduction edge passes over up to as many empty levels that are spread over fewer than ten atoms.", "run_times": ["r²SCAN and HSE06 on the channel's crystal in our DFT code (8 atoms): 40 s on 16 vCPUs (AMD EPYC).", "melt, quench and vibrations of the glass with PET-MAD, 6 runs (101 atoms): 1,452 to 2,289 s each on 4 vCPUs (AMD EPYC).", "r²SCAN relaxation of the glass in our DFT code, 6 runs (101 atoms): 129 to 437 s each on 16 vCPUs (AMD EPYC).", "levels of the glass in our DFT code, once with HSE06 and twice with dielectric-dependent PBE0, 6 runs (101 atoms): 184 to 382 s each on 16 vCPUs (AMD EPYC).", "melt and quench of the insulator on the channel with PET-MAD, 10 runs (216 atoms): 576 to 1,354 s each on 16 vCPUs (AMD EPYC, Intel Xeon).", "r²SCAN relaxation of the stack in our DFT code, 10 runs (216 atoms): 161 to 466 s each on 16 vCPUs (AMD EPYC, Intel Xeon)."]}